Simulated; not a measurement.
{"formula": "TiV5Ga2", "space_group": "P-4m2", "property": "relaxed structure and formation energy", "method": {"name": "r²SCAN", "program": "dft", "known_error": "On magnetic metals in our tests, it missed measured formation enthalpies by 0.08 eV per atom and volumes by 2% on average. Its competing phases and elements may have used any of our builds. Put on one zero, their energies agreed within 0.13 meV per atom in nine of ten, but about one magnetic run in fifty ended in another state."}, "notes": ["A learned potential took the relaxation's first steps, and DFT finished it. No distortion of lower symmetry was looked for, except any that an order of spins or orbitals brings, so the crystal may be unstable against one.", "The hull is built from a list of measured and predicted phases of these elements, in the same method. Most of those were relaxed by a learned potential and then loosely by DFT, which in a few left the potential's cell as it was.", "In our tests the cohesive energies of 22 transition metals missed by 0.4 eV per atom on average, and a compound carries its elements' errors in proportion.", "The states at the Fermi level are averaged over about 0.1 eV.", "A label such as V1 counts that element's sites, in the structure's order.", "The formation energy is relative to ω-Ti (lower in r²SCAN than its usual form), bcc V and α-Ga.", "Our list of phases has no other structure of this formula, so none was compared.", "r²SCAN can give a metal moments that are too large, or that the real one lacks, and can choose the wrong order."], "caution": "Some of these results are doubtful; see the notes after them.", "values": {"formation_energy_eV_per_atom": -0.254, "energy_above_hull_meV_per_atom": 44, "cohesive_energy_eV_per_atom": 4.47, "band_gap_eV": 0.0, "states_at_fermi_level_per_eV_per_atom": 0.91, "unenhanced_sommerfeld_coefficient_mJ_per_K2_per_mol_of_atoms": 2.14, "density_g_per_cm3": 6.36, "volume_Å3_per_atom": 14.42, "magnetic_order": "ferrimagnetic", "kind_of_order_is_decided_in_this_method": false, "net_moment_μB_per_formula_unit": 1.5, "dimensions_of_bonding": 3, "is_polar": false, "nearest_neighbours_Å": {"V–V": 2.41, "Ti–V": 2.44, "V–Ga": 2.7}, "neighbours": {"Ti": "10 V (2 at 2.44 and 8 at 2.98 Å) and 4 Ga at 2.72 Å", "V1": "2 Ti at 2.44 Å (180° apart), 4 Ga at 2.71 Å and 8 V at 2.97 Å", "V2": "8 V (2 at 2.41 to 2.45 and 6 at 2.96 to 3.02 Å), 4 Ga (1 at 2.70, 2 at 2.72 and 1 at 2.75 Å) and 2 Ti at 2.98 Å", "Ga": "10 V at 2.70 to 2.75 Å and 2 Ti at 2.72 Å [icosahedron]"}, "lowest_mixture_of_other_formulas": [{"formula": "V3Ga", "space_group": "Fm-3m", "share_of_atoms": 0.583, "formation_energy_eV_per_atom": -0.278, "structure_is_from": "our own calculations"}, {"formula": "Ti3VGa2", "space_group": "P-3m1", "share_of_atoms": 0.25, "formation_energy_eV_per_atom": -0.447, "structure_is_by_analogy": true}, {"formula": "V7Ga", "space_group": "F4_132", "share_of_atoms": 0.167, "formation_energy_eV_per_atom": -0.147, "structure_is_from": "our own calculations"}], "energy_above_that_mixture_meV_per_atom": 44}, "structure": {"cell": {"a": 4.861, "c": 4.882}, "sites": [["Ti", "1a", 0, 0, 0], ["V", "1d", 0, 0, 0.5], ["V", "4k", 0.2482, 0.5, 0.2535], ["Ga", "2g", 0, 0.5, 0.7478]], "relaxed_in": "r²SCAN", "before_relaxation": {"source": "a calculated one from the Open Quantum Materials Database", "space_group": "P-4m2", "cell": {"a": 4.81, "c": 4.79}, "sites": [["Ti", "1a", 0, 0, 0], ["V", "1d", 0, 0, 0.5], ["V", "4k", 0.2541, 0.5, 0.2565], ["Ga", "2g", 0, 0.5, 0.7482]]}}, "notes_on_the_results": {"notes": ["The relaxed crystal is itself among the listed phases, one from OQMD.", "The magnetic order is undecided, since most of the net moment is that of V spins, alone or in chains or layers, on which the other spins' couplings largely cancel, and no order was obtained that differs only in that these alternate.", "In its magnetic order, a distortion strains the crystal by up to 0.8% and shifts atoms by up to 0.05 Å, which is averaged out in the structure that is given."]}, "run_times": {"relaxation_and_ground_state": ["The learned potential PET-OMat, first guess at the structure, which DFT may not use (8 atoms): 10 s on 4 vCPUs (AMD EPYC).", "r²SCAN single point, 19 runs (8 atoms): from 6 s (392 k-points, light settings) to 66 s (5×5×5 k-mesh, spin-polarised) on 4 vCPUs (AMD EPYC), summing to 8.2 min.", "r²SCAN single point, 24 runs (spin-polarised): from 9 s (8 atoms, 360 k-points, light settings) to 32 s (8 atoms, 768 k-points) on 16 vCPUs (AMD EPYC), summing to 7.2 min.", "r²SCAN relaxation, 5 runs (spin-polarised): from 19 s (8 atoms, 320 k-points, 6 steps) to 32 s (16 atoms, 160 k-points, 6 steps) on 16 vCPUs (AMD EPYC), summing to 2.3 min.", "r²SCAN single point (8 atoms, 392 k-points, spin-polarised, light settings): 2.1 min on 16 vCPUs (Intel Xeon).", "r²SCAN single point with band energies (8 atoms, 768 k-points, bands at 497 k-points, spin-polarised): 45 s on 16 vCPUs (AMD EPYC).", "Together these used 3.9 vCPU-hours."]}}